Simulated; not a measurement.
{"formula": "C7H17NaO10", "space_group": "P2_1", "property": "band gap", "method": {"name": "HSE06, without phonons or spin–orbit coupling, but for the values that name the coupling", "program": "dft"}, "notes": ["Coordinates of k are in the reciprocal axes of the conventional cell."], "structure": {"cell": {"a": 6.05, "b": 9.078, "c": 10.442, "beta": 102.52}, "sites": [["Na", "2a", 0.0054, -0.0004, 0.3027], ["H", "2a", -0.0027, 0.8662, 0.7686], ["H", "2a", 0.0356, 0.1528, 0.0923], ["H", "2a", 0.0231, 0.1801, 0.7868], ["H", "2a", 0.0957, 0.3184, 0.4662], ["H", "2a", 0.1996, 0.4725, 0.1224], ["H", "2a", 0.2379, 0.2202, 0.7343], ["H", "2a", 0.2307, 0.7208, 0.5411], ["H", "2a", 0.2377, 0.0411, 0.9372], ["H", "2a", 0.2476, 0.3079, 0.9417], ["H", "2a", 0.3074, 0.5587, 0.2499], ["H", "2a", 0.3624, 0.9246, 0.7765], ["H", "2a", 0.3873, 0.9513, 0.0796], ["H", "2a", 0.3863, 0.2216, 0.271], ["H", "2a", 0.432, 0.7999, 0.3734], ["H", "2a", 0.4169, 0.6766, 0.9709], ["H", "2a", 0.4735, 0.5064, 0.6859], ["H", "2a", 0.4251, 0.3939, 0.424], ["C", "2a", 0.2314, 0.8325, 0.5817], ["C", "2a", 0.2912, 0.0501, 0.0439], ["C", "2a", 0.2936, 0.8198, 0.733], ["C", "2a", 0.3644, 0.0863, 0.5463], ["C", "2a", 0.4025, 0.923, 0.526], ["C", "2a", 0.4399, 0.1861, 0.0781], ["C", "2a", 0.4693, 0.6988, 0.7736], ["O", "2a", 0.0154, 0.8977, 0.5353], ["O", "2a", 0.0988, 0.0541, 0.1017], ["O", "2a", 0.0985, 0.7807, 0.7803], ["O", "2a", 0.1242, 0.2618, 0.7775], ["O", "2a", 0.1615, 0.5254, 0.1962], ["O", "2a", 0.2465, 0.1578, 0.455], ["O", "2a", 0.3116, 0.3164, 0.0365], ["O", "2a", 0.3665, 0.5634, 0.725], ["O", "2a", 0.3696, 0.8977, 0.3884], ["O", "2a", 0.4558, 0.1396, 0.6586]], "relaxed_in": "r²SCAN+rVV10", "starting_structure": "a measured one from the Crystallography Open Database"}, "values": {"band_gap_eV": 6.53, "gap_type": "direct", "valence_top_at": "zone-boundary point k = (0, 0, 0.5)", "conduction_bottom_at": "zone-boundary point k = (0, 0, 0.5)", "least_direct_gap_eV": 6.53, "band_gap_with_spin_orbit_eV": 6.53}, "ground_state": {"method": "r²SCAN+rVV10", "program": "dft", "energy_above_hull_meV_per_atom": 147, "band_gap_eV": 5.19, "magnetic_order": "none"}, "notes_on_the_results": {"notes": ["The conduction bands are as low at a point near k = (0.1, 0, 0.13), to within 0.01 eV.", "Spin–orbit coupling doesn't change the gap in r²SCAN on this structure, and so is taken not to change HSE06's.", "The remaining notes are on the crystal's structure and ground state.", "Its volume ends 6% smaller than in the measured structure from which it began. The calculation leaves out thermal and zero-point expansion."], "on_the_method": {"known_error": "In our tests on 19 crystals other than halides to which it gave over 6 eV, HSE06 missed the measured gap, mostly an edge of absorption, by 0.65 eV on average, and was usually too narrow."}}, "run_times": {"this_property": ["HSE06 single point with band energies (70 atoms, 12 k-points, bands at 7 k-points): 87 s on 16 vCPUs (AMD EPYC).", "r²SCAN single point, 2 runs (70 atoms): 11 s (20 k-points) and 30 s (72 k-points) on 16 vCPUs (AMD EPYC).", "r²SCAN single point with band energies, 2 runs (70 atoms, 20 k-points): 23 s (bands at 22 k-points) and 36 s (bands at 57 k-points) on 16 vCPUs (AMD EPYC).", "r²SCAN+SOC single point with band energies (70 atoms, 20 k-points, with a search for the band edges over many further k-points): 3.4 min on 16 vCPUs (AMD EPYC).", "Together these used 1.7 vCPU-hours.", "Of these, the runs added for a study of the band edges with spin–orbit coupling (methods run: r²SCAN, r²SCAN+SOC) used 82 vCPU-minutes.", "A calculation may also rest on runs that weren't added for it."]}}